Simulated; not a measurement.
{"formula": "Rb2PuO2Br4", "space_group": "C2/m", "property": "Bader charges", "method": {"name": "r²SCAN+U (U = 1 eV on Pu), with Bader's analysis of the density", "program": "our DFT code", "known_error": "In our tests on over 100 crystals, our DFT code's and VASP's mean charges of an element differed by 0.01 e in the median, and by about 0.3 e at most, in perchlorates, where our DFT code's match a calculation with all the electrons."}, "notes": ["A Bader charge is not an oxidation state: in a salt it's usually smaller, and in an alloy it also counts how the atoms share the space.", "Our own script averages the atoms' charges, and gives any maximum of the density on a bond between two like atoms of a non-metal or metalloid to those atoms.", "The values leave out spin–orbit coupling.", "The remaining notes are on the crystal's structure and ground state.", "r²SCAN+U can choose the wrong magnetic order, or give one to a crystal that really has none."], "caution": "The crystal's structure or ground state is in some doubt; see the notes after the results.", "structure": {"cell": {"a": 12.071, "b": 7.982, "c": 5.908, "beta": 89.77}, "sites": [["Rb", "4i", 0.3527, 0, 0.2638], ["Pu", "2a", 0, 0, 0], ["O", "4i", 0.1027, 0, 0.795], ["Br", "8j", 0.1143, 0.2565, 0.238]], "relaxed_in": "r²SCAN+U (U = 1 eV on Pu)", "starting_structure": "a calculated one, made by putting other elements into a structure from the Materials Project or the Crystallography Open Database and relaxing it with the learned potential PET-OMat"}, "values": {"mean_charges_e": {"Rb": 0.87, "Pu": 2.51, "O": -0.76, "Br": -0.68}, "mean_basin_volumes_Å3": {"Rb": 29.7, "Pu": 16.5, "O": 19.9, "Br": 41.9}}, "ground_state": {"method": "r²SCAN+U", "program": "our DFT code", "energy_above_hull_meV_per_atom": 103, "magnetic_order": "ferromagnetic", "kind_of_order_is_decided_in_this_method": false}, "notes_on_the_results": {"notes": ["The remaining notes are on the crystal's structure and ground state.", "The ground state's moments on plutonium are the spins alone, without the orbital moments that spin–orbit coupling brings. The real moments on plutonium, and their order, may be quite different, or they may vanish.", "The magnetic order is undecided, since the lowest states are too close to rank with confidence.", "The gap depends on the order: in r²SCAN+U and on the same k-points, another state, with opposed spins and no net moment, has a gap that is 0.07 eV wider."]}, "run_times": {"this_property": ["Our DFT code, r²SCAN+U single point with Bader charges (9 atoms, 150 k-points, spin-polarised): 50 s on 16 vCPUs (Intel Xeon)."]}}